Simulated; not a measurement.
{"formula": "CeAc(BO3)2", "space_group": "C2/c", "property": "Bader charges", "method": {"name": "r²SCAN+U (U = 1 eV on Ce), with Bader's analysis of the density", "program": "our DFT code", "known_error": "In our tests on over 100 crystals, our DFT code's and VASP's mean charges of an element differed by 0.01 e in the median, and by about 0.3 e at most, in perchlorates, where our DFT code's match a calculation with all the electrons."}, "notes": ["A Bader charge is not an oxidation state: in a salt it's usually smaller, and in an alloy it also counts how the atoms share the space.", "Our own script averages the atoms' charges, and gives any maximum of the density on a bond between two like atoms of a non-metal or metalloid to those atoms.", "The values leave out spin–orbit coupling.", "The remaining notes are on the crystal's structure and ground state.", "In our tests on UO₂, CeO₂ and CeF₃, the gap in r²SCAN+U was about 1 to 3 eV too narrow (against the measured gaps in Chen and Kaltsoyannis, J. Phys. Chem. C 126, 11426, 2022; Lukens et al., Chemical Science, 2023; and Itoh et al., Journal of Luminescence, 2009).", "r²SCAN+U can choose the wrong magnetic order, or give one to a crystal that really has none."], "caution": "The crystal's structure or ground state is in some doubt; see the notes after the results.", "values": {"mean_charges_e": {"Ce": 2.24, "Ac": 2.39, "B": 2.4, "O": -1.57}, "mean_basin_volumes_Å3": {"Ce": 17.5, "Ac": 21.5, "B": 1.6, "O": 15.3}}, "structure": {"cell": {"a": 8.55, "b": 9.913, "c": 6.736, "beta": 110.18}, "sites": [["Ce", "4e", 0, 0.0977, 0.25], ["Ac", "4e", 0, 0.6513, 0.25], ["B", "8f", 0.2429, 0.3845, 0.216], ["O", "8f", 0.1026, 0.118, 0.6269], ["O", "8f", 0.1591, 0.2658, 0.1499], ["O", "8f", 0.1862, 0.4971, 0.6098]], "relaxed_in": "r²SCAN+U (U = 1 eV on Ce)", "starting_structure": "a calculated one from the Alexandria database"}, "ground_state": {"method": "r²SCAN+U", "program": "our DFT code", "energy_above_hull_meV_per_atom": 21, "magnetic_order": "ferromagnetic", "kind_of_order_is_decided_in_this_method": false}, "notes_on_the_results": {"notes": ["The remaining notes are on the crystal's structure and ground state.", "The magnetic order is undecided, since the lowest states are too close to rank with confidence.", "The gap depends on the order: in r²SCAN+U and on the same k-points, another state, with opposed spins and no net moment, has a gap that is 0.12 eV wider."]}, "run_times": {"this_property": ["Our DFT code, r²SCAN+U single point with Bader charges (20 atoms, 160 k-points, spin-polarised): 59 s on 16 vCPUs (Intel Xeon)."]}}